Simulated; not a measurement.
{"series": "A film of polar (Pca2₁) HfO₂ (001), 8 cation planes thick, at the polar bulk's lattice, between W(110) electrodes", "what_changes": "the amount of O at the top face", "about": "These values are gathered from the members' own records, and the series may have further members that aren't given here. A pair of members is compared in the methods that have both. The methods disagree on it if two put it in opposite orders, each by more than any stated margin, and it's otherwise too close to tell if one is within that margin. Signs are counted likewise. A percentage is null where the mean size is within the margin. Agreement between methods doesn't show that they're right.", "quantities": [{"quantity": "the electron barrier at the top electrode, with the polarisation pointing towards it, with HSE06's band edges, in eV", "methods_and_checks": ["Each is a shorted, periodic stack at 0 K, relaxed in r²SCAN+rVV10 in VASP from one domain, with interfaces that the learned potential PET-MAD proposed. The other methods are single points on that structure. The electrodes are strained onto the film, by amounts and in cells that can differ between members. An alloy is one ordered arrangement. A stack with an electrode of pure Fe, Co or Ni has collinear spin, and any other has no spin, even if it's magnetic. A barrier is the distance from the Fermi level to the film's band edge, extrapolated to its outermost cations along the straight line of the electrostatic potential at its middle's atoms, whose slope is the field. In a polar (001) fluorite that line is fitted with a tail from each face, which falls to 31% a plane, so its field is the one that the middle would have without the faces' distortions. The values with HSE06's edges are r²SCAN+rVV10's, moved by HSE06's shift of the edge in the film's bulk, so for one bulk their changes are r²SCAN+rVV10's own. These ideal interfaces miss our marks against measured ones, which are rough, oxidised and full of defects. Our 52 barriers with HSE06's edges are a mean of 0.6 eV (28%) off, counting three that we couldn't calculate as wholly wrong, and their changes between electrodes 0.47 eV (94%), with 71% of signs right. In GaN the Fermi level always came out too near the valence band, by up to 1.2 eV. In our own tests, HSE06 in the whole stack differed from its edges alone by a mean of 0.15 eV, and by up to 0.7 (25%). An electrode twice as thick moved two stacks' barriers by up to 0.07 eV (3%), and Quantum ESPRESSO matched VASP's PBEsol barriers to a mean of 0.01 eV (under 1%). Faces of nearly the same energy can have very different barriers, and the search can miss a lower one. Between HfO₂, Hf₀.₅Zr₀.₅O₂ and ZrO₂ on one electrode, beyond the usual shift between those films, 30% of the barriers differed by over 0.25 eV (14% of their mean), and the worst by 2.5 eV, which can reverse the change on switching. So such a difference may come from the face that was found, and not from the film or electrode."], "members": [{"member": "1 O removed for each outermost cation", "note": "The film is reconstructed at the face that the polarisation points towards, which can move a barrier by several tenths of an eV.", "HSE06's edges on r²SCAN+rVV10's line-up": 1.11}, {"member": "1/2 O removed for each outermost cation", "note": "The film is reconstructed at the face that the polarisation points towards, which can move a barrier by several tenths of an eV.", "HSE06's edges on r²SCAN+rVV10's line-up": 1.91}, {"member": "no change", "HSE06's edges on r²SCAN+rVV10's line-up": 2.79}, {"member": "1/2 O added for each outermost cation", "HSE06's edges on r²SCAN+rVV10's line-up": 2.57}, {"member": "1 O added for each outermost cation", "HSE06's edges on r²SCAN+rVV10's line-up": 2.2}]}, {"quantity": "the electron barrier at the top electrode, with the polarisation pointing towards it, in eV", "methods_and_checks": ["Each is a shorted, periodic stack at 0 K, relaxed in r²SCAN+rVV10 in VASP from one domain, with interfaces that the learned potential PET-MAD proposed. The other methods are single points on that structure. The electrodes are strained onto the film, by amounts and in cells that can differ between members. An alloy is one ordered arrangement. A stack with an electrode of pure Fe, Co or Ni has collinear spin, and any other has no spin, even if it's magnetic. A barrier is the distance from the Fermi level to the film's band edge, extrapolated to its outermost cations along the straight line of the electrostatic potential at its middle's atoms, whose slope is the field. In a polar (001) fluorite that line is fitted with a tail from each face, which falls to 31% a plane, so its field is the one that the middle would have without the faces' distortions. These ideal interfaces miss our marks against measured ones, which are rough, oxidised and full of defects. Our 52 barriers with HSE06's edges are a mean of 0.6 eV (28%) off, counting three that we couldn't calculate as wholly wrong, and their changes between electrodes 0.47 eV (94%), with 71% of signs right. In GaN the Fermi level always came out too near the valence band, by up to 1.2 eV. In our own tests, HSE06 in the whole stack differed from its edges alone by a mean of 0.15 eV, and by up to 0.7 (25%). An electrode twice as thick moved two stacks' barriers by up to 0.07 eV (3%), and Quantum ESPRESSO matched VASP's PBEsol barriers to a mean of 0.01 eV (under 1%). Faces of nearly the same energy can have very different barriers, and the search can miss a lower one. Between HfO₂, Hf₀.₅Zr₀.₅O₂ and ZrO₂ on one electrode, beyond the usual shift between those films, 30% of the barriers differed by over 0.25 eV (14% of their mean), and the worst by 2.5 eV, which can reverse the change on switching. So such a difference may come from the face that was found, and not from the film or electrode."], "members": [{"member": "1 O removed for each outermost cation", "note": "The film is reconstructed at the face that the polarisation points towards, which can move a barrier by several tenths of an eV.", "r²SCAN+rVV10": 0.69, "PBEsol": 0.59, "LDA": 0.53, "RPBE": 0.66, "TASK": 0.94}, {"member": "1/2 O removed for each outermost cation", "note": "The film is reconstructed at the face that the polarisation points towards, which can move a barrier by several tenths of an eV.", "r²SCAN+rVV10": 1.49, "PBEsol": 1.26, "LDA": 1.18, "RPBE": 1.38, "TASK": 1.89}, {"member": "no change", "r²SCAN+rVV10": 2.36, "PBEsol": 2.06, "LDA": 1.96, "RPBE": 2.19, "TASK": 2.86}, {"member": "1/2 O added for each outermost cation", "r²SCAN+rVV10": 2.15, "PBEsol": 1.86, "LDA": 1.78, "RPBE": 1.99, "TASK": 2.63}, {"member": "1 O added for each outermost cation", "r²SCAN+rVV10": 1.78, "PBEsol": 1.54, "LDA": 1.47, "RPBE": 1.65, "TASK": 2.25}], "agreement": {"margin": 0.05, "all methods": {"on_each_member's_sign": {"agree": 5, "disagree": 0}, "on_each_pair's_order": {"agree": 10, "disagree": 0}}, "PBEsol against r²SCAN+rVV10": {"on_each_member's_sign": {"agree": 5, "disagree": 0}, "on_each_pair's_order": {"agree": 10, "disagree": 0}, "mean_difference": -0.232, "mean_absolute_difference_as_percent_of_the_mean_size": 13.7, "mean_absolute_difference_in_changes_between_members_as_percent_of_their_mean_size": 11.5}, "LDA against r²SCAN+rVV10": {"on_each_member's_sign": {"agree": 5, "disagree": 0}, "on_each_pair's_order": {"agree": 10, "disagree": 0}, "mean_difference": -0.31, "mean_absolute_difference_as_percent_of_the_mean_size": 18.3, "mean_absolute_difference_in_changes_between_members_as_percent_of_their_mean_size": 13.5}, "RPBE against r²SCAN+rVV10": {"on_each_member's_sign": {"agree": 5, "disagree": 0}, "on_each_pair's_order": {"agree": 10, "disagree": 0}, "mean_difference": -0.12, "mean_absolute_difference_as_percent_of_the_mean_size": 7.1, "mean_absolute_difference_in_changes_between_members_as_percent_of_their_mean_size": 8.2}, "TASK against r²SCAN+rVV10": {"on_each_member's_sign": {"agree": 5, "disagree": 0}, "on_each_pair's_order": {"agree": 10, "disagree": 0}, "mean_difference": 0.42, "mean_absolute_difference_as_percent_of_the_mean_size": 24.8, "mean_absolute_difference_in_changes_between_members_as_percent_of_their_mean_size": 14.5}}}, {"quantity": "the electron barrier at the top electrode, with the polarisation pointing away from it, with HSE06's band edges, in eV", "methods_and_checks": ["Each is a shorted, periodic stack at 0 K, relaxed in r²SCAN+rVV10 in VASP from one domain, with interfaces that the learned potential PET-MAD proposed. The other methods are single points on that structure. The electrodes are strained onto the film, by amounts and in cells that can differ between members. An alloy is one ordered arrangement. A stack with an electrode of pure Fe, Co or Ni has collinear spin, and any other has no spin, even if it's magnetic. A barrier is the distance from the Fermi level to the film's band edge, extrapolated to its outermost cations along the straight line of the electrostatic potential at its middle's atoms, whose slope is the field. In a polar (001) fluorite that line is fitted with a tail from each face, which falls to 31% a plane, so its field is the one that the middle would have without the faces' distortions. The values with HSE06's edges are r²SCAN+rVV10's, moved by HSE06's shift of the edge in the film's bulk, so for one bulk their changes are r²SCAN+rVV10's own. These ideal interfaces miss our marks against measured ones, which are rough, oxidised and full of defects. Our 52 barriers with HSE06's edges are a mean of 0.6 eV (28%) off, counting three that we couldn't calculate as wholly wrong, and their changes between electrodes 0.47 eV (94%), with 71% of signs right. In GaN the Fermi level always came out too near the valence band, by up to 1.2 eV. In our own tests, HSE06 in the whole stack differed from its edges alone by a mean of 0.15 eV, and by up to 0.7 (25%). An electrode twice as thick moved two stacks' barriers by up to 0.07 eV (3%), and Quantum ESPRESSO matched VASP's PBEsol barriers to a mean of 0.01 eV (under 1%). Faces of nearly the same energy can have very different barriers, and the search can miss a lower one. Between HfO₂, Hf₀.₅Zr₀.₅O₂ and ZrO₂ on one electrode, beyond the usual shift between those films, 30% of the barriers differed by over 0.25 eV (14% of their mean), and the worst by 2.5 eV, which can reverse the change on switching. So such a difference may come from the face that was found, and not from the film or electrode."], "members": [{"member": "1 O removed for each outermost cation", "note": "The film is reconstructed at the face that the polarisation points towards, which can move a barrier by several tenths of an eV.", "HSE06's edges on r²SCAN+rVV10's line-up": 2.14}, {"member": "1/2 O removed for each outermost cation", "note": "The film is reconstructed at the face that the polarisation points towards, which can move a barrier by several tenths of an eV.", "HSE06's edges on r²SCAN+rVV10's line-up": 2.28}, {"member": "no change", "HSE06's edges on r²SCAN+rVV10's line-up": 2.3}, {"member": "1/2 O added for each outermost cation", "HSE06's edges on r²SCAN+rVV10's line-up": 2.45}, {"member": "1 O added for each outermost cation", "HSE06's edges on r²SCAN+rVV10's line-up": 2.57}]}, {"quantity": "the electron barrier at the top electrode, with the polarisation pointing away from it, in eV", "methods_and_checks": ["Each is a shorted, periodic stack at 0 K, relaxed in r²SCAN+rVV10 in VASP from one domain, with interfaces that the learned potential PET-MAD proposed. The other methods are single points on that structure. The electrodes are strained onto the film, by amounts and in cells that can differ between members. An alloy is one ordered arrangement. A stack with an electrode of pure Fe, Co or Ni has collinear spin, and any other has no spin, even if it's magnetic. A barrier is the distance from the Fermi level to the film's band edge, extrapolated to its outermost cations along the straight line of the electrostatic potential at its middle's atoms, whose slope is the field. In a polar (001) fluorite that line is fitted with a tail from each face, which falls to 31% a plane, so its field is the one that the middle would have without the faces' distortions. These ideal interfaces miss our marks against measured ones, which are rough, oxidised and full of defects. Our 52 barriers with HSE06's edges are a mean of 0.6 eV (28%) off, counting three that we couldn't calculate as wholly wrong, and their changes between electrodes 0.47 eV (94%), with 71% of signs right. In GaN the Fermi level always came out too near the valence band, by up to 1.2 eV. In our own tests, HSE06 in the whole stack differed from its edges alone by a mean of 0.15 eV, and by up to 0.7 (25%). An electrode twice as thick moved two stacks' barriers by up to 0.07 eV (3%), and Quantum ESPRESSO matched VASP's PBEsol barriers to a mean of 0.01 eV (under 1%). Faces of nearly the same energy can have very different barriers, and the search can miss a lower one. Between HfO₂, Hf₀.₅Zr₀.₅O₂ and ZrO₂ on one electrode, beyond the usual shift between those films, 30% of the barriers differed by over 0.25 eV (14% of their mean), and the worst by 2.5 eV, which can reverse the change on switching. So such a difference may come from the face that was found, and not from the film or electrode."], "members": [{"member": "1 O removed for each outermost cation", "note": "The film is reconstructed at the face that the polarisation points towards, which can move a barrier by several tenths of an eV.", "r²SCAN+rVV10": 1.72, "PBEsol": 1.45, "LDA": 1.37, "RPBE": 1.58, "TASK": 2.17}, {"member": "1/2 O removed for each outermost cation", "note": "The film is reconstructed at the face that the polarisation points towards, which can move a barrier by several tenths of an eV.", "r²SCAN+rVV10": 1.85, "PBEsol": 1.58, "LDA": 1.49, "RPBE": 1.71, "TASK": 2.31}, {"member": "no change", "r²SCAN+rVV10": 1.88, "PBEsol": 1.61, "LDA": 1.52, "RPBE": 1.73, "TASK": 2.35}, {"member": "1/2 O added for each outermost cation", "r²SCAN+rVV10": 2.02, "PBEsol": 1.72, "LDA": 1.64, "RPBE": 1.85, "TASK": 2.54}, {"member": "1 O added for each outermost cation", "r²SCAN+rVV10": 2.14, "PBEsol": 1.8, "LDA": 1.73, "RPBE": 1.94, "TASK": 2.72}], "agreement": {"margin": 0.05, "all methods": {"on_each_member's_sign": {"agree": 5, "disagree": 0}, "on_each_pair's_order": {"agree": 9, "disagree": 0, "too_close_to_tell": 1}}, "PBEsol against r²SCAN+rVV10": {"on_each_member's_sign": {"agree": 5, "disagree": 0}, "on_each_pair's_order": {"agree": 9, "disagree": 0, "too_close_to_tell": 1}, "mean_difference": -0.29, "mean_absolute_difference_as_percent_of_the_mean_size": 15.1, "mean_absolute_difference_in_changes_between_members_as_percent_of_their_mean_size": 16.8}, "LDA against r²SCAN+rVV10": {"on_each_member's_sign": {"agree": 5, "disagree": 0}, "on_each_pair's_order": {"agree": 9, "disagree": 0, "too_close_to_tell": 1}, "mean_difference": -0.372, "mean_absolute_difference_as_percent_of_the_mean_size": 19.4, "mean_absolute_difference_in_changes_between_members_as_percent_of_their_mean_size": 13.9}, "RPBE against r²SCAN+rVV10": {"on_each_member's_sign": {"agree": 5, "disagree": 0}, "on_each_pair's_order": {"agree": 9, "disagree": 0, "too_close_to_tell": 1}, "mean_difference": -0.16, "mean_absolute_difference_as_percent_of_the_mean_size": 8.3, "mean_absolute_difference_in_changes_between_members_as_percent_of_their_mean_size": 14.9}, "TASK against r²SCAN+rVV10": {"on_each_member's_sign": {"agree": 5, "disagree": 0}, "on_each_pair's_order": {"agree": 9, "disagree": 0, "too_close_to_tell": 1}, "mean_difference": 0.496, "mean_absolute_difference_as_percent_of_the_mean_size": 25.8, "mean_absolute_difference_in_changes_between_members_as_percent_of_their_mean_size": 31.7}}}, {"quantity": "the upward polarisation in the film's middle, as a share of the bulk's at the same strain, after relaxing from the upward state", "methods_and_checks": ["Each is a shorted, periodic stack at 0 K, relaxed in r²SCAN+rVV10 in VASP from one domain, with interfaces that the learned potential PET-MAD proposed. The other methods are single points on that structure. The electrodes are strained onto the film, by amounts and in cells that can differ between members. An alloy is one ordered arrangement. A stack with an electrode of pure Fe, Co or Ni has collinear spin, and any other has no spin, even if it's magnetic. The barriers' changes on switching also miss our mark. Eight are a mean of 0.7 eV (130%) from measured ones, which is worse than guessing no change. SrRuO₃'s screening length on BaTiO₃ is 2.1 and 3.4 times two measured ones. An electrode twice as thick moved two stacks' changes by 0.05 eV (14 and 10%). Faces of nearly the same energy can have very different barriers, and the search can miss a lower one. Between HfO₂, Hf₀.₅Zr₀.₅O₂ and ZrO₂ on one electrode, beyond the usual shift between those films, 30% of the barriers differed by over 0.25 eV (14% of their mean), and the worst by 2.5 eV, which can reverse the change on switching. So such a difference may come from the face that was found, and not from the film or electrode."], "members": [{"member": "1 O removed for each outermost cation", "note": "The film is reconstructed at the face that the polarisation points towards, which can move a barrier by several tenths of an eV.", "r²SCAN+rVV10": 0.84}, {"member": "1/2 O removed for each outermost cation", "note": "The film is reconstructed at the face that the polarisation points towards, which can move a barrier by several tenths of an eV.", "r²SCAN+rVV10": 0.95}, {"member": "no change", "r²SCAN+rVV10": 1.07}, {"member": "1/2 O added for each outermost cation", "r²SCAN+rVV10": 1.04}, {"member": "1 O added for each outermost cation", "r²SCAN+rVV10": 0.99}]}, {"quantity": "the downward polarisation in the film's middle, as a share of the bulk's at the same strain, after relaxing from the downward state", "methods_and_checks": ["Each is a shorted, periodic stack at 0 K, relaxed in r²SCAN+rVV10 in VASP from one domain, with interfaces that the learned potential PET-MAD proposed. The other methods are single points on that structure. The electrodes are strained onto the film, by amounts and in cells that can differ between members. An alloy is one ordered arrangement. A stack with an electrode of pure Fe, Co or Ni has collinear spin, and any other has no spin, even if it's magnetic. The barriers' changes on switching also miss our mark. Eight are a mean of 0.7 eV (130%) from measured ones, which is worse than guessing no change. SrRuO₃'s screening length on BaTiO₃ is 2.1 and 3.4 times two measured ones. An electrode twice as thick moved two stacks' changes by 0.05 eV (14 and 10%). Faces of nearly the same energy can have very different barriers, and the search can miss a lower one. Between HfO₂, Hf₀.₅Zr₀.₅O₂ and ZrO₂ on one electrode, beyond the usual shift between those films, 30% of the barriers differed by over 0.25 eV (14% of their mean), and the worst by 2.5 eV, which can reverse the change on switching. So such a difference may come from the face that was found, and not from the film or electrode."], "members": [{"member": "1 O removed for each outermost cation", "note": "The film is reconstructed at the face that the polarisation points towards, which can move a barrier by several tenths of an eV.", "r²SCAN+rVV10": 1.09}, {"member": "1/2 O removed for each outermost cation", "note": "The film is reconstructed at the face that the polarisation points towards, which can move a barrier by several tenths of an eV.", "r²SCAN+rVV10": 1.07}, {"member": "1/2 O added for each outermost cation", "r²SCAN+rVV10": 1.04}, {"member": "1 O added for each outermost cation", "r²SCAN+rVV10": 1.03}]}, {"quantity": "the top electrode's electron barrier with the polarisation pointing away from it, less that with it pointing towards it, in eV", "methods_and_checks": ["Each is a shorted, periodic stack at 0 K, relaxed in r²SCAN+rVV10 in VASP from one domain, with interfaces that the learned potential PET-MAD proposed. The other methods are single points on that structure. The electrodes are strained onto the film, by amounts and in cells that can differ between members. An alloy is one ordered arrangement. A stack with an electrode of pure Fe, Co or Ni has collinear spin, and any other has no spin, even if it's magnetic. A barrier is the distance from the Fermi level to the film's band edge, extrapolated to its outermost cations along the straight line of the electrostatic potential at its middle's atoms, whose slope is the field. In a polar (001) fluorite that line is fitted with a tail from each face, which falls to 31% a plane, so its field is the one that the middle would have without the faces' distortions. A cubic electrode on a perovskite starts from one registry in both polarities, and otherwise each polarity has its own lowest interfaces. A change in their bonding can outweigh the imperfect screening, and reverse the sign. The barriers' changes on switching also miss our mark. Eight are a mean of 0.7 eV (130%) from measured ones, which is worse than guessing no change. SrRuO₃'s screening length on BaTiO₃ is 2.1 and 3.4 times two measured ones. An electrode twice as thick moved two stacks' changes by 0.05 eV (14 and 10%). Faces of nearly the same energy can have very different barriers, and the search can miss a lower one. Between HfO₂, Hf₀.₅Zr₀.₅O₂ and ZrO₂ on one electrode, beyond the usual shift between those films, 30% of the barriers differed by over 0.25 eV (14% of their mean), and the worst by 2.5 eV, which can reverse the change on switching. So such a difference may come from the face that was found, and not from the film or electrode."], "members": [{"member": "1 O removed for each outermost cation", "note": "The film is reconstructed at the face that the polarisation points towards, which can move a barrier by several tenths of an eV.", "r²SCAN+rVV10": 1.03, "PBEsol": 0.86, "LDA": 0.83, "RPBE": 0.92, "TASK": 1.23}, {"member": "1/2 O removed for each outermost cation", "note": "The film is reconstructed at the face that the polarisation points towards, which can move a barrier by several tenths of an eV.", "r²SCAN+rVV10": 0.36, "PBEsol": 0.32, "LDA": 0.31, "RPBE": 0.33, "TASK": 0.42}, {"member": "no change", "r²SCAN+rVV10": -0.48, "PBEsol": -0.45, "LDA": -0.44, "RPBE": -0.46, "TASK": -0.51}, {"member": "1/2 O added for each outermost cation", "r²SCAN+rVV10": -0.12, "PBEsol": -0.14, "LDA": -0.14, "RPBE": -0.14, "TASK": -0.09}, {"member": "1 O added for each outermost cation", "r²SCAN+rVV10": 0.37, "PBEsol": 0.27, "LDA": 0.27, "RPBE": 0.28, "TASK": 0.46}], "agreement": {"margin": 0.05, "all methods": {"on_each_member's_sign": {"agree": 5, "disagree": 0}, "on_each_pair's_order": {"agree": 9, "disagree": 0, "too_close_to_tell": 1}}, "PBEsol against r²SCAN+rVV10": {"on_each_member's_sign": {"agree": 5, "disagree": 0}, "on_each_pair's_order": {"agree": 9, "disagree": 0, "too_close_to_tell": 1}, "mean_difference": -0.06, "mean_absolute_difference_as_percent_of_the_mean_size": 15.3, "mean_absolute_difference_in_changes_between_members_as_percent_of_their_mean_size": 13.7}, "LDA against r²SCAN+rVV10": {"on_each_member's_sign": {"agree": 5, "disagree": 0}, "on_each_pair's_order": {"agree": 9, "disagree": 0, "too_close_to_tell": 1}, "mean_difference": -0.066, "mean_absolute_difference_as_percent_of_the_mean_size": 17.4, "mean_absolute_difference_in_changes_between_members_as_percent_of_their_mean_size": 16.0}, "RPBE against r²SCAN+rVV10": {"on_each_member's_sign": {"agree": 5, "disagree": 0}, "on_each_pair's_order": {"agree": 9, "disagree": 0, "too_close_to_tell": 1}, "mean_difference": -0.046, "mean_absolute_difference_as_percent_of_the_mean_size": 11.4, "mean_absolute_difference_in_changes_between_members_as_percent_of_their_mean_size": 9.4}, "TASK against r²SCAN+rVV10": {"on_each_member's_sign": {"agree": 5, "disagree": 0}, "on_each_pair's_order": {"agree": 9, "disagree": 0, "too_close_to_tell": 1}, "mean_difference": 0.07, "mean_absolute_difference_as_percent_of_the_mean_size": 17.4, "mean_absolute_difference_in_changes_between_members_as_percent_of_their_mean_size": 14.8}}}, {"quantity": "the top electrode's effective screening length, in Å", "methods_and_checks": ["Each is a shorted, periodic stack at 0 K, relaxed in r²SCAN+rVV10 in VASP from one domain, with interfaces that the learned potential PET-MAD proposed. The other methods are single points on that structure. The electrodes are strained onto the film, by amounts and in cells that can differ between members. An alloy is one ordered arrangement. A stack with an electrode of pure Fe, Co or Ni has collinear spin, and any other has no spin, even if it's magnetic. A barrier is the distance from the Fermi level to the film's band edge, extrapolated to its outermost cations along the straight line of the electrostatic potential at its middle's atoms, whose slope is the field. In a polar (001) fluorite that line is fitted with a tail from each face, which falls to 31% a plane, so its field is the one that the middle would have without the faces' distortions. The effective screening length is ε₀ times the barrier's change on switching, over the displacement field's. A cubic electrode on a perovskite starts from one registry in both polarities, and otherwise each polarity has its own lowest interfaces. A change in their bonding can outweigh the imperfect screening, and reverse the sign. The barriers' changes on switching also miss our mark. Eight are a mean of 0.7 eV (130%) from measured ones, which is worse than guessing no change. SrRuO₃'s screening length on BaTiO₃ is 2.1 and 3.4 times two measured ones. An electrode twice as thick moved two stacks' changes by 0.05 eV (14 and 10%). Faces of nearly the same energy can have very different barriers, and the search can miss a lower one. Between HfO₂, Hf₀.₅Zr₀.₅O₂ and ZrO₂ on one electrode, beyond the usual shift between those films, 30% of the barriers differed by over 0.25 eV (14% of their mean), and the worst by 2.5 eV, which can reverse the change on switching. So such a difference may come from the face that was found, and not from the film or electrode."], "members": [{"member": "1 O removed for each outermost cation", "note": "The film is reconstructed at the face that the polarisation points towards, which can move a barrier by several tenths of an eV.", "r²SCAN+rVV10": 0.087}, {"member": "1/2 O removed for each outermost cation", "note": "The film is reconstructed at the face that the polarisation points towards, which can move a barrier by several tenths of an eV.", "r²SCAN+rVV10": 0.029}, {"member": "no change", "r²SCAN+rVV10": -0.036}, {"member": "1/2 O added for each outermost cation", "r²SCAN+rVV10": -0.009}, {"member": "1 O added for each outermost cation", "r²SCAN+rVV10": 0.029}]}, {"quantity": "the built-in voltage, as the top's electron barrier less the bottom's at no displacement field, in V", "methods_and_checks": ["Each is a shorted, periodic stack at 0 K, relaxed in r²SCAN+rVV10 in VASP from one domain, with interfaces that the learned potential PET-MAD proposed. The other methods are single points on that structure. The electrodes are strained onto the film, by amounts and in cells that can differ between members. An alloy is one ordered arrangement. A stack with an electrode of pure Fe, Co or Ni has collinear spin, and any other has no spin, even if it's magnetic. A barrier is the distance from the Fermi level to the film's band edge, extrapolated to its outermost cations along the straight line of the electrostatic potential at its middle's atoms, whose slope is the field. In a polar (001) fluorite that line is fitted with a tail from each face, which falls to 31% a plane, so its field is the one that the middle would have without the faces' distortions. The four built-in voltages that we checked against measurements were a mean of 1.3 V (about 190%) off, and two had the wrong sign. Faces of nearly the same energy can have very different barriers, and the search can miss a lower one. Between HfO₂, Hf₀.₅Zr₀.₅O₂ and ZrO₂ on one electrode, beyond the usual shift between those films, 30% of the barriers differed by over 0.25 eV (14% of their mean), and the worst by 2.5 eV, which can reverse the change on switching. So such a difference may come from the face that was found, and not from the film or electrode."], "members": [{"member": "1 O removed for each outermost cation", "note": "The film is reconstructed at the face that the polarisation points towards, which can move a barrier by several tenths of an eV.", "r²SCAN+rVV10": -0.83, "PBEsol": -0.72, "LDA": -0.71, "RPBE": -0.76, "TASK": -0.96}, {"member": "1/2 O removed for each outermost cation", "note": "The film is reconstructed at the face that the polarisation points towards, which can move a barrier by several tenths of an eV.", "r²SCAN+rVV10": -0.39, "PBEsol": -0.35, "LDA": -0.35, "RPBE": -0.36, "TASK": -0.44}, {"member": "1/2 O added for each outermost cation", "r²SCAN+rVV10": 0.0, "PBEsol": -0.01, "LDA": 0.0, "RPBE": -0.01, "TASK": 0.02}, {"member": "1 O added for each outermost cation", "r²SCAN+rVV10": -0.09, "PBEsol": -0.09, "LDA": -0.08, "RPBE": -0.09, "TASK": -0.04}], "agreement": {"margin": 0.05, "all methods": {"on_each_member's_sign": {"agree": 2, "disagree": 0, "too_close_to_tell": 2}, "on_each_pair's_order": {"agree": 6, "disagree": 0}}, "PBEsol against r²SCAN+rVV10": {"on_each_member's_sign": {"agree": 3, "disagree": 0, "too_close_to_tell": 1}, "on_each_pair's_order": {"agree": 6, "disagree": 0}, "mean_difference": 0.035, "mean_absolute_difference_as_percent_of_the_mean_size": 12.2, "mean_absolute_difference_in_changes_between_members_as_percent_of_their_mean_size": 14.3}, "LDA against r²SCAN+rVV10": {"on_each_member's_sign": {"agree": 3, "disagree": 0, "too_close_to_tell": 1}, "on_each_pair's_order": {"agree": 6, "disagree": 0}, "mean_difference": 0.0425, "mean_absolute_difference_as_percent_of_the_mean_size": 13.0, "mean_absolute_difference_in_changes_between_members_as_percent_of_their_mean_size": 14.0}, "RPBE against r²SCAN+rVV10": {"on_each_member's_sign": {"agree": 3, "disagree": 0, "too_close_to_tell": 1}, "on_each_pair's_order": {"agree": 6, "disagree": 0}, "mean_difference": 0.0225, "mean_absolute_difference_as_percent_of_the_mean_size": 8.4, "mean_absolute_difference_in_changes_between_members_as_percent_of_their_mean_size": 9.7}, "TASK against r²SCAN+rVV10": {"on_each_member's_sign": {"agree": 2, "disagree": 0, "too_close_to_tell": 2}, "on_each_pair's_order": {"agree": 6, "disagree": 0}, "mean_difference": -0.0275, "mean_absolute_difference_as_percent_of_the_mean_size": 19.1, "mean_absolute_difference_in_changes_between_members_as_percent_of_their_mean_size": 21.9}}}, {"quantity": "the energy polarised upwards less downwards, in J/m²", "methods_and_checks": ["Each is a shorted, periodic stack at 0 K, relaxed in r²SCAN+rVV10 in VASP from one domain, with interfaces that the learned potential PET-MAD proposed. The other methods are single points on that structure. The electrodes are strained onto the film, by amounts and in cells that can differ between members. An alloy is one ordered arrangement. A stack with an electrode of pure Fe, Co or Ni has collinear spin, and any other has no spin, even if it's magnetic. These energies have no measured values to be checked against. Faces of nearly the same energy can have very different barriers, and the search can miss a lower one. Between HfO₂, Hf₀.₅Zr₀.₅O₂ and ZrO₂ on one electrode, beyond the usual shift between those films, 30% of the barriers differed by over 0.25 eV (14% of their mean), and the worst by 2.5 eV, which can reverse the change on switching. So such a difference may come from the face that was found, and not from the film or electrode."], "members": [{"member": "1 O removed for each outermost cation", "note": "The film is reconstructed at the face that the polarisation points towards, which can move a barrier by several tenths of an eV.", "r²SCAN+rVV10": 0.59, "PBEsol": 0.49, "LDA": 0.47, "RPBE": 0.57}, {"member": "1/2 O removed for each outermost cation", "note": "The film is reconstructed at the face that the polarisation points towards, which can move a barrier by several tenths of an eV.", "r²SCAN+rVV10": 0.25, "PBEsol": 0.21, "LDA": 0.19, "RPBE": 0.29}, {"member": "1/2 O added for each outermost cation", "r²SCAN+rVV10": -0.04, "PBEsol": -0.06, "LDA": -0.09, "RPBE": 0.03}, {"member": "1 O added for each outermost cation", "r²SCAN+rVV10": 0.04, "PBEsol": 0.04, "LDA": -0.02, "RPBE": 0.16}], "agreement": {"margin": 0.03, "all methods": {"on_each_member's_sign": {"agree": 2, "disagree": 0, "too_close_to_tell": 2}, "on_each_pair's_order": {"agree": 6, "disagree": 0}}, "PBEsol against r²SCAN+rVV10": {"on_each_member's_sign": {"agree": 4, "disagree": 0}, "on_each_pair's_order": {"agree": 6, "disagree": 0}, "mean_difference": -0.04, "mean_absolute_difference_as_percent_of_the_mean_size": 17.4, "mean_absolute_difference_in_changes_between_members_as_percent_of_their_mean_size": 15.2}, "LDA against r²SCAN+rVV10": {"on_each_member's_sign": {"agree": 3, "disagree": 0, "too_close_to_tell": 1}, "on_each_pair's_order": {"agree": 6, "disagree": 0}, "mean_difference": -0.0725, "mean_absolute_difference_as_percent_of_the_mean_size": 31.5, "mean_absolute_difference_in_changes_between_members_as_percent_of_their_mean_size": 10.0}, "RPBE against r²SCAN+rVV10": {"on_each_member's_sign": {"agree": 3, "disagree": 0, "too_close_to_tell": 1}, "on_each_pair's_order": {"agree": 6, "disagree": 0}, "mean_difference": 0.0525, "mean_absolute_difference_as_percent_of_the_mean_size": 27.2, "mean_absolute_difference_in_changes_between_members_as_percent_of_their_mean_size": 21.4}}}, {"quantity": "the energy of the change, with the film polarised upwards, in eV for each atom or OH added, removed or replaced, against the gases' molecules", "methods_and_checks": ["Each is a shorted, periodic stack at 0 K, relaxed in r²SCAN+rVV10 in VASP from one domain, with interfaces that the learned potential PET-MAD proposed. The other methods are single points on that structure. The electrodes are strained onto the film, by amounts and in cells that can differ between members. An alloy is one ordered arrangement. A stack with an electrode of pure Fe, Co or Ni has collinear spin, and any other has no spin, even if it's magnetic. These energies have no measured values to be checked against. Faces of nearly the same energy can have very different barriers, and the search can miss a lower one. Between HfO₂, Hf₀.₅Zr₀.₅O₂ and ZrO₂ on one electrode, beyond the usual shift between those films, 30% of the barriers differed by over 0.25 eV (14% of their mean), and the worst by 2.5 eV, which can reverse the change on switching. So such a difference may come from the face that was found, and not from the film or electrode."], "members": [{"member": "1 O removed for each outermost cation", "note": "The film is reconstructed at the face that the polarisation points towards, which can move a barrier by several tenths of an eV.", "r²SCAN+rVV10": 4.98, "PBEsol": 4.63, "LDA": 5.09, "RPBE": 4.08}, {"member": "1/2 O removed for each outermost cation", "note": "The film is reconstructed at the face that the polarisation points towards, which can move a barrier by several tenths of an eV.", "r²SCAN+rVV10": 4.86, "PBEsol": 4.53, "LDA": 4.99, "RPBE": 4.03}, {"member": "1/2 O added for each outermost cation", "r²SCAN+rVV10": -4.3, "PBEsol": -4.01, "LDA": -4.51, "RPBE": -3.4}, {"member": "1 O added for each outermost cation", "r²SCAN+rVV10": -4.13, "PBEsol": -3.86, "LDA": -4.36, "RPBE": -3.21}], "agreement": {"margin": 0.05, "all methods": {"on_each_member's_sign": {"agree": 4, "disagree": 0}, "on_each_pair's_order": {"agree": 5, "disagree": 0, "too_close_to_tell": 1}}, "PBEsol against r²SCAN+rVV10": {"on_each_member's_sign": {"agree": 4, "disagree": 0}, "on_each_pair's_order": {"agree": 6, "disagree": 0}, "mean_difference": -0.03, "mean_absolute_difference_as_percent_of_the_mean_size": 6.8, "mean_absolute_difference_in_changes_between_members_as_percent_of_their_mean_size": 6.8}, "LDA against r²SCAN+rVV10": {"on_each_member's_sign": {"agree": 4, "disagree": 0}, "on_each_pair's_order": {"agree": 6, "disagree": 0}, "mean_difference": -0.05, "mean_absolute_difference_as_percent_of_the_mean_size": 3.7, "mean_absolute_difference_in_changes_between_members_as_percent_of_their_mean_size": 3.8}, "RPBE against r²SCAN+rVV10": {"on_each_member's_sign": {"agree": 4, "disagree": 0}, "on_each_pair's_order": {"agree": 5, "disagree": 0, "too_close_to_tell": 1}, "mean_difference": 0.0225, "mean_absolute_difference_as_percent_of_the_mean_size": 19.4, "mean_absolute_difference_in_changes_between_members_as_percent_of_their_mean_size": 19.5}}}, {"quantity": "the energy of the change, with the film polarised downwards, in eV for each atom or OH added, removed or replaced, against the gases' molecules", "methods_and_checks": ["Each is a shorted, periodic stack at 0 K, relaxed in r²SCAN+rVV10 in VASP from one domain, with interfaces that the learned potential PET-MAD proposed. The other methods are single points on that structure. The electrodes are strained onto the film, by amounts and in cells that can differ between members. An alloy is one ordered arrangement. A stack with an electrode of pure Fe, Co or Ni has collinear spin, and any other has no spin, even if it's magnetic. These energies have no measured values to be checked against. Faces of nearly the same energy can have very different barriers, and the search can miss a lower one. Between HfO₂, Hf₀.₅Zr₀.₅O₂ and ZrO₂ on one electrode, beyond the usual shift between those films, 30% of the barriers differed by over 0.25 eV (14% of their mean), and the worst by 2.5 eV, which can reverse the change on switching. So such a difference may come from the face that was found, and not from the film or electrode."], "members": [{"member": "1 O removed for each outermost cation", "note": "The film is reconstructed at the face that the polarisation points towards, which can move a barrier by several tenths of an eV.", "r²SCAN+rVV10": 4.5, "PBEsol": 4.23, "LDA": 4.71, "RPBE": 3.62}, {"member": "1/2 O removed for each outermost cation", "note": "The film is reconstructed at the face that the polarisation points towards, which can move a barrier by several tenths of an eV.", "r²SCAN+rVV10": 4.44, "PBEsol": 4.19, "LDA": 4.67, "RPBE": 3.56}, {"member": "1/2 O added for each outermost cation", "r²SCAN+rVV10": -4.23, "PBEsol": -3.92, "LDA": -4.36, "RPBE": -3.46}, {"member": "1 O added for each outermost cation", "r²SCAN+rVV10": -4.17, "PBEsol": -3.89, "LDA": -4.35, "RPBE": -3.34}], "agreement": {"margin": 0.05, "all methods": {"on_each_member's_sign": {"agree": 4, "disagree": 0}, "on_each_pair's_order": {"agree": 4, "disagree": 0, "too_close_to_tell": 2}}, "PBEsol against r²SCAN+rVV10": {"on_each_member's_sign": {"agree": 4, "disagree": 0}, "on_each_pair's_order": {"agree": 4, "disagree": 0, "too_close_to_tell": 2}, "mean_difference": 0.0175, "mean_absolute_difference_as_percent_of_the_mean_size": 6.4, "mean_absolute_difference_in_changes_between_members_as_percent_of_their_mean_size": 6.5}, "LDA against r²SCAN+rVV10": {"on_each_member's_sign": {"agree": 4, "disagree": 0}, "on_each_pair's_order": {"agree": 4, "disagree": 0, "too_close_to_tell": 2}, "mean_difference": 0.0325, "mean_absolute_difference_as_percent_of_the_mean_size": 4.3, "mean_absolute_difference_in_changes_between_members_as_percent_of_their_mean_size": 4.5}, "RPBE against r²SCAN+rVV10": {"on_each_member's_sign": {"agree": 4, "disagree": 0}, "on_each_pair's_order": {"agree": 6, "disagree": 0}, "mean_difference": -0.04, "mean_absolute_difference_as_percent_of_the_mean_size": 19.4, "mean_absolute_difference_in_changes_between_members_as_percent_of_their_mean_size": 19.5}}}]}